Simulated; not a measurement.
{"material": "amorphous Al₀.₈Ga₀.₂O₁.₅ on GaN", "family": "amorphous insulators on GaN and silicon carbide", "design": {"channel": "GaN", "host": "Al", "guest": "Ga", "share": 0.2, "nitrogen": 0}, "what": "one periodic stack of amorphous Al₀.₈Ga₀.₂O₁.₅ and GaN(0001), with two interfaces", "formula": "Al40Ga130H18N120O84", "method": "Quenched from the melt with the learned potential PET-MAD, and partly relaxed in r²SCAN with the channel's inner planes held. The barriers use this stack's line-up, HSE06 edges for the channel, and dielectric-dependent PBE0 edges for the vibrating glass. The channel is two mirrored halves, whose backs are capped with hydrogen and face each other across a gap.", "check_against_measurements": {"summary": "Barriers for holes were compared with 18 photoemission values from three groups, mostly of simple oxides on GaN. A change of insulator within one group's values was 0.63 eV off, against 1.03 eV for predicting no change, but among the metal oxides alone it was hardly better than predicting no change. Barriers for electrons failed the same check (1.6 eV off, no better than no change), and oxynitrides, the interface's own dipole and the other properties are unchecked.", "properties": {"barrier for holes": {"bar": "missed, with an error in a change of 0.63 eV, where 0.5 was allowed and predicting no change gives 1.03", "least_change_taken_as_resolved": "0.65 eV"}}, "failed": {"barrier for electrons": "an error in a change of 1.63 eV, against a bar of 0.50 and 1.60 for predicting no change"}}, "known_limit": "Against 12 measured cases on GaN and SiC, ten of this method's conduction edges were within about 0.8 eV, as often high as low. MgO's was about 3 eV too low, and that of an oxide of Al and Ti 1.5 eV too high. So a change in the barrier for electrons between insulators was no better than predicting none.", "caveats": ["By our own rule, a cell is partly crystallised if its cations' strongest Bragg peak is over half a perfect crystal's. Glassy ones have 0.15 to 0.4 of it, and some lie between.", "The hybrid's gaps of these glasses can miss those of real films by about 2 eV either way. Silica's is 9.9 eV against a measured 8.9 (Afanas'ev and Stesmans, 2000), and MgO's barriers on GaN are 2.3 eV for holes and 0.1 for electrons, against a measured 1.2 and 2.8 (Supardan and colleagues, 2019)."], "against_photoemission": "This very pair wasn't compared. In the check's Al₂O₃ on GaN, the insulator's conduction edge over the channel's valence edge is 0.13 eV above the median of 3 series of measurements (whose values span 0.8 eV), and the barrier for holes is within 0.1 eV of the median of 2 series of measurements (whose values span 0.8 eV). This design may miss by another amount.", "quench_ps": 13.8, "partly_crystallised": false, "strongest_bragg_peak_of_the_cations": 0.255, "barriers_ev": {"electrons": 1.737, "holes": 1.709}, "r2scan_gap_at_one_k_point_ev": 1.954, "largest_force_left_ev_angstrom": 0.042, "structure_from_learned_potential": {"lattice_angstrom": [[9.567, 5.524, 0.0], [-9.567, 5.524, 0.0], [0.0, 0.0, 45.37]], "sites_fractional": [["Ga", 1.0, 0.4964, 0.6172], ["Ga", 0.1672, 0.8293, 0.6183], ["Ga", 0.0057, 0.9969, 0.6214], ["Ga", 0.165, 0.3347, 0.6197], ["Ga", 0.3384, 0.6678, 0.6164], ["Ga", 0.3314, 0.1667, 0.6218], ["Ga", 0.4979, 0.4985, 0.6177], ["Ga", 0.6718, 0.8351, 0.6175], ["Ga", 0.4938, 0.9943, 0.6153], ["Ga", 0.6632, 0.3319, 0.6157], ["Ga", 0.8285, 0.6607, 0.6166], ["Ga", 0.8288, 0.1599, 0.6216], ["N", 0.1677, 0.6633, 0.6041], ["N", 0.3285, 0.9994, 0.6042], ["N", 0.1679, 0.1697, 0.6058], ["N", 0.3316, 0.4981, 0.6039], ["N", 0.504, 0.8339, 0.6029], ["N", 0.4972, 0.3324, 0.6042], ["N", 0.6644, 0.6631, 0.6029], ["N", 0.8419, 0.0035, 0.6054], ["N", 0.6647, 0.1627, 0.6045], ["N", 0.8336, 0.4968, 0.6032], ["N", 0.9982, 0.8264, 0.6048], ["N", 0.9946, 0.3266, 0.6055], ["Ga", 0.1667, 0.6664, 0.561], ["Ga", 0.3321, 0.0008, 0.5612], ["Ga", 0.167, 0.1671, 0.5625], ["Ga", 0.3328, 0.4991, 0.561], ["Ga", 0.501, 0.8333, 0.5604], ["Ga", 0.4987, 0.3328, 0.5613], ["Ga", 0.6661, 0.666, 0.5607], ["Ga", 0.8357, 0.0014, 0.5621], ["Ga", 0.6676, 0.1661, 0.5612], ["Ga", 0.8336, 0.5, 0.5606], ["Ga", 0.9998, 0.8331, 0.5616], ["Ga", 0.9991, 0.3314, 0.5619], ["N", 0.0, 0.5, 0.5471], ["N", 0.1667, 0.8333, 0.5471], ["N", 0.0, 0.0, 0.5471], ["N", 0.1667, 0.3333, 0.5471], ["N", 0.3333, 0.6667, 0.5471], ["N", 0.3333, 0.1667, 0.5471], ["N", 0.5, 0.5, 0.5471], ["N", 0.6667, 0.8333, 0.5471], ["N", 0.5, 0.0, 0.5471], ["N", 0.6667, 0.3333, 0.5471], ["N", 0.8333, 0.6667, 0.5471], ["N", 0.8333, 0.1667, 0.5471], ["Ga", 0.0, 0.5, 0.5039], ["Ga", 0.1667, 0.8333, 0.5039], ["Ga", 0.0, 0.0, 0.5039], ["Ga", 0.1667, 0.3333, 0.5039], ["Ga", 0.3333, 0.6667, 0.5039], ["Ga", 0.3333, 0.1667, 0.5039], ["Ga", 0.5, 0.5, 0.5039], ["Ga", 0.6667, 0.8333, 0.5039], ["Ga", 0.5, 0.0, 0.5039], ["Ga", 0.6667, 0.3333, 0.5039], ["Ga", 0.8333, 0.6667, 0.5039], ["Ga", 0.8333, 0.1667, 0.5039], ["N", 0.1667, 0.6667, 0.4898], ["N", 0.3333, 1.0, 0.4898], ["N", 0.1667, 0.1667, 0.4898], ["N", 0.3333, 0.5, 0.4898], ["N", 0.5, 0.8333, 0.4898], ["N", 0.5, 0.3333, 0.4898], ["N", 0.6667, 0.6667, 0.4898], ["N", 0.8333, 1.0, 0.4898], ["N", 0.6667, 0.1667, 0.4898], ["N", 0.8333, 0.5, 0.4898], ["N", 0.0, 0.8333, 0.4898], ["N", 1.0, 0.3333, 0.4898], ["Ga", 0.1667, 0.6667, 0.4467], ["Ga", 0.3333, 1.0, 0.4467], ["Ga", 0.1667, 0.1667, 0.4467], ["Ga", 0.3333, 0.5, 0.4467], ["Ga", 0.5, 0.8333, 0.4467], ["Ga", 0.5, 0.3333, 0.4467], ["Ga", 0.6667, 0.6667, 0.4467], ["Ga", 0.8333, 1.0, 0.4467], ["Ga", 0.6667, 0.1667, 0.4467], ["Ga", 0.8333, 0.5, 0.4467], ["Ga", 0.0, 0.8333, 0.4467], ["Ga", 1.0, 0.3333, 0.4467], ["N", 0.0, 0.5, 0.4326], ["N", 0.1667, 0.8333, 0.4326], ["N", 0.0, 0.0, 0.4326], ["N", 0.1667, 0.3333, 0.4326], ["N", 0.3333, 0.6667, 0.4326], ["N", 0.3333, 0.1667, 0.4326], ["N", 0.5, 0.5, 0.4326], ["N", 0.6667, 0.8333, 0.4326], ["N", 0.5, 0.0, 0.4326], ["N", 0.6667, 0.3333, 0.4326], ["N", 0.8333, 0.6667, 0.4326], ["N", 0.8333, 0.1667, 0.4326], ["Ga", 0.0, 0.5, 0.3894], ["Ga", 0.1667, 0.8333, 0.3894], ["Ga", 0.0, 0.0, 0.3894], ["Ga", 0.1667, 0.3333, 0.3894], ["Ga", 0.3333, 0.6667, 0.3894], ["Ga", 0.3333, 0.1667, 0.3894], ["Ga", 0.5, 0.5, 0.3894], ["Ga", 0.6667, 0.8333, 0.3894], ["Ga", 0.5, 0.0, 0.3894], ["Ga", 0.6667, 0.3333, 0.3894], ["Ga", 0.8333, 0.6667, 0.3894], ["Ga", 0.8333, 0.1667, 0.3894], ["N", 0.1667, 0.6667, 0.3753], ["N", 0.3333, 1.0, 0.3753], ["N", 0.1667, 0.1667, 0.3753], ["N", 0.3333, 0.5, 0.3753], ["N", 0.5, 0.8333, 0.3753], ["N", 0.5, 0.3333, 0.3753], ["N", 0.6667, 0.6667, 0.3753], ["N", 0.8333, 1.0, 0.3753], ["N", 0.6667, 0.1667, 0.3753], ["N", 0.8333, 0.5, 0.3753], ["N", 0.0, 0.8333, 0.3753], ["N", 1.0, 0.3333, 0.3753], ["H", 0.3333, 1.0, 0.3529], ["H", 0.1667, 0.1667, 0.3529], ["H", 0.3333, 0.5, 0.3529], ["H", 0.5, 0.8333, 0.3529], ["H", 0.6667, 0.6667, 0.3529], ["H", 0.6667, 0.1667, 0.3529], ["H", 0.8333, 0.5, 0.3529], ["H", 0.0, 0.8333, 0.3529], ["H", 1.0, 0.3333, 0.3529], ["Ga", 0.0092, 0.5032, 0.9995], ["Ga", 0.1653, 0.8349, 0.0015], ["Ga", 0.0009, 0.9967, 0.9987], ["Ga", 0.1733, 0.3325, 0.9989], ["Ga", 0.3389, 0.6671, 0.0041], ["Ga", 0.3429, 0.166, 0.9971], ["Ga", 0.5064, 0.5069, 0.9984], ["Ga", 0.6727, 0.835, 0.0015], ["Ga", 0.4998, 0.9966, 0.0014], ["Ga", 0.6712, 0.3338, 0.0001], ["Ga", 0.8355, 0.6651, 0.0016], ["Ga", 0.8368, 0.1677, 0.0014], ["N", 0.1712, 0.6706, 0.0147], ["N", 0.3357, 0.0005, 0.0145], ["N", 0.172, 0.1627, 0.0114], ["N", 0.3376, 0.4983, 0.015], ["N", 0.5066, 0.835, 0.0156], ["N", 0.5034, 0.3355, 0.0125], ["N", 0.672, 0.6701, 0.0152], ["N", 0.839, 0.0025, 0.0144], ["N", 0.6675, 0.1646, 0.014], ["N", 0.8395, 0.4984, 0.0139], ["N", 0.9994, 0.8333, 0.015], ["N", 0.0051, 0.334, 0.0137], ["Ga", 0.1667, 0.6672, 0.0577], ["Ga", 0.3336, 0.0007, 0.0573], ["Ga", 0.1677, 0.1659, 0.0559], ["Ga", 0.3342, 0.4988, 0.0575], ["Ga", 0.5014, 0.834, 0.0582], ["Ga", 0.4999, 0.3336, 0.0562], ["Ga", 0.6668, 0.6667, 0.0576], ["Ga", 0.8344, 0.0002, 0.0574], ["Ga", 0.6667, 0.1664, 0.0573], ["Ga", 0.8343, 0.4997, 0.0572], ["Ga", 0.9997, 0.8337, 0.0576], ["Ga", 0.0014, 0.3339, 0.0569], ["N", 0.0, 0.5, 0.0714], ["N", 0.1667, 0.8333, 0.0714], ["N", 0.0, 0.0, 0.0714], ["N", 0.1667, 0.3333, 0.0714], ["N", 0.3333, 0.6667, 0.0714], ["N", 0.3333, 0.1667, 0.0714], ["N", 0.5, 0.5, 0.0714], ["N", 0.6667, 0.8333, 0.0714], ["N", 0.5, 0.0, 0.0714], ["N", 0.6667, 0.3333, 0.0714], ["N", 0.8333, 0.6667, 0.0714], ["N", 0.8333, 0.1667, 0.0714], ["Ga", 0.0, 0.5, 0.1145], ["Ga", 0.1667, 0.8333, 0.1145], ["Ga", 0.0, 0.0, 0.1145], ["Ga", 0.1667, 0.3333, 0.1145], ["Ga", 0.3333, 0.6667, 0.1145], ["Ga", 0.3333, 0.1667, 0.1145], ["Ga", 0.5, 0.5, 0.1145], ["Ga", 0.6667, 0.8333, 0.1145], ["Ga", 0.5, 0.0, 0.1145], ["Ga", 0.6667, 0.3333, 0.1145], ["Ga", 0.8333, 0.6667, 0.1145], ["Ga", 0.8333, 0.1667, 0.1145], ["N", 0.1667, 0.6667, 0.1286], ["N", 0.3333, 1.0, 0.1286], ["N", 0.1667, 0.1667, 0.1286], ["N", 0.3333, 0.5, 0.1286], ["N", 0.5, 0.8333, 0.1286], ["N", 0.5, 0.3333, 0.1286], ["N", 0.6667, 0.6667, 0.1286], ["N", 0.8333, 1.0, 0.1286], ["N", 0.6667, 0.1667, 0.1286], ["N", 0.8333, 0.5, 0.1286], ["N", 0.0, 0.8333, 0.1286], ["N", 1.0, 0.3333, 0.1286], ["Ga", 0.1667, 0.6667, 0.1717], ["Ga", 0.3333, 1.0, 0.1717], ["Ga", 0.1667, 0.1667, 0.1717], ["Ga", 0.3333, 0.5, 0.1717], ["Ga", 0.5, 0.8333, 0.1717], ["Ga", 0.5, 0.3333, 0.1717], ["Ga", 0.6667, 0.6667, 0.1717], ["Ga", 0.8333, 1.0, 0.1717], ["Ga", 0.6667, 0.1667, 0.1717], ["Ga", 0.8333, 0.5, 0.1717], ["Ga", 0.0, 0.8333, 0.1717], ["Ga", 1.0, 0.3333, 0.1717], ["N", 0.0, 0.5, 0.1858], ["N", 0.1667, 0.8333, 0.1858], ["N", 0.0, 0.0, 0.1858], ["N", 0.1667, 0.3333, 0.1858], ["N", 0.3333, 0.6667, 0.1858], ["N", 0.3333, 0.1667, 0.1858], ["N", 0.5, 0.5, 0.1858], ["N", 0.6667, 0.8333, 0.1858], ["N", 0.5, 0.0, 0.1858], ["N", 0.6667, 0.3333, 0.1858], ["N", 0.8333, 0.6667, 0.1858], ["N", 0.8333, 0.1667, 0.1858], ["Ga", 0.0, 0.5, 0.229], ["Ga", 0.1667, 0.8333, 0.229], ["Ga", 0.0, 0.0, 0.229], ["Ga", 0.1667, 0.3333, 0.229], ["Ga", 0.3333, 0.6667, 0.229], ["Ga", 0.3333, 0.1667, 0.229], ["Ga", 0.5, 0.5, 0.229], ["Ga", 0.6667, 0.8333, 0.229], ["Ga", 0.5, 0.0, 0.229], ["Ga", 0.6667, 0.3333, 0.229], ["Ga", 0.8333, 0.6667, 0.229], ["Ga", 0.8333, 0.1667, 0.229], ["N", 0.1667, 0.6667, 0.2431], ["N", 0.3333, 1.0, 0.2431], ["N", 0.1667, 0.1667, 0.2431], ["N", 0.3333, 0.5, 0.2431], ["N", 0.5, 0.8333, 0.2431], ["N", 0.5, 0.3333, 0.2431], ["N", 0.6667, 0.6667, 0.2431], ["N", 0.8333, 1.0, 0.2431], ["N", 0.6667, 0.1667, 0.2431], ["N", 0.8333, 0.5, 0.2431], ["N", 0.0, 0.8333, 0.2431], ["N", 1.0, 0.3333, 0.2431], ["H", 0.3333, 1.0, 0.2656], ["H", 0.1667, 0.1667, 0.2656], ["H", 0.3333, 0.5, 0.2656], ["H", 0.5, 0.8333, 0.2656], ["H", 0.6667, 0.6667, 0.2656], ["H", 0.6667, 0.1667, 0.2656], ["H", 0.8333, 0.5, 0.2656], ["H", 0.0, 0.8333, 0.2656], ["H", 1.0, 0.3333, 0.2656], ["O", 0.8199, 0.2354, 0.8634], ["O", 0.6781, 0.3231, 0.9596], ["O", 0.4421, 0.0248, 0.7564], ["O", 0.009, 0.6863, 0.914], ["O", 0.2725, 0.6041, 0.7668], ["O", 0.932, 0.8732, 0.7512], ["O", 0.2937, 0.879, 0.9103], ["Al", 0.1119, 0.8923, 0.6802], ["Al", 0.8709, 0.8543, 0.7142], ["O", 0.2499, 0.1805, 0.8533], ["Al", 0.526, 0.2698, 0.9313], ["O", 0.9314, 0.3624, 0.9139], ["Al", 0.6923, 0.5983, 0.9377], ["O", 0.4866, 0.633, 0.8105], ["O", 0.9664, 0.2742, 0.7107], ["O", 0.7542, 0.1031, 0.7453], ["Al", 0.2127, 0.1422, 0.8925], ["O", 0.6593, 0.3161, 0.7553], ["O", 0.4146, 0.5327, 0.7162], ["Al", 0.5461, 0.3501, 0.7779], ["Al", 0.4682, 0.0401, 0.7966], ["Al", 0.3124, 0.8029, 0.8314], ["Al", 0.8063, 0.4685, 0.743], ["Al", 0.3569, 0.6564, 0.731], ["O", 0.4978, 0.5311, 0.6589], ["Ga", 0.3388, 0.5272, 0.6765], ["O", 0.1956, 0.7638, 0.8634], ["Ga", 0.0522, 0.4254, 0.6865], ["O", 0.2206, 0.3487, 0.7621], ["O", 0.6605, 0.4706, 0.8023], ["O", 0.4859, 0.9902, 0.657], ["O", 0.4506, 0.8653, 0.8035], ["O", 0.2576, 0.9937, 0.7054], ["O", 0.1954, 0.8168, 0.6595], ["Al", 0.3465, 0.4975, 0.787], ["Al", 0.6405, 0.1755, 0.8731], ["Al", 0.3201, 0.9651, 0.9439], ["Al", 0.2256, 0.3402, 0.8554], ["Al", 0.5232, 0.3974, 0.8809], ["O", 0.9611, 0.5595, 0.7647], ["O", 0.1127, 0.9671, 0.9053], ["O", 0.4596, 0.9479, 0.961], ["Ga", 0.574, 0.8099, 0.7909], ["O", 0.3184, 0.9735, 0.8232], ["O", 0.1178, 0.2322, 0.8923], ["Al", 0.0086, 0.7, 0.8284], ["Al", 0.8267, 0.0027, 0.9425], ["O", 0.6178, 0.1867, 0.9124], ["Al", 0.1413, 0.6479, 0.7734], ["O", 0.5904, 0.2946, 0.8595], ["O", 0.496, 0.8031, 0.9093], ["O", 0.173, 0.387, 0.6595], ["O", 0.9511, 0.2582, 0.8031], ["Al", 0.6673, 0.6693, 0.6699], ["Al", 0.9649, 0.2528, 0.8875], ["Al", 0.8177, 0.48, 0.6722], ["O", 0.9561, 0.9687, 0.9575], ["O", 0.3833, 0.7131, 0.8562], ["O", 0.8134, 0.0476, 0.9051], ["O", 0.11, 0.0809, 0.8033], ["Ga", 0.9815, 0.8229, 0.9384], ["O", 0.3872, 0.1452, 0.9567], ["O", 0.6655, 0.7805, 0.8632], ["O", 0.9798, 0.1204, 0.7645], ["Al", 0.7914, 0.7256, 0.8746], ["O", 0.6966, 0.7169, 0.7071], ["Al", 0.9454, 0.9467, 0.7862], ["O", 0.5616, 0.0003, 0.8646], ["O", 0.768, 0.6046, 0.7495], ["O", 0.9628, 0.772, 0.8605], ["Al", 0.7961, 0.1197, 0.7046], ["O", 0.3666, 0.6932, 0.6572], ["Al", 0.3538, 0.8306, 0.6741], ["O", 0.3924, 0.2423, 0.9031], ["O", 0.2415, 0.3734, 0.8157], ["Al", 0.1063, 0.242, 0.7909], ["Al", 0.0295, 0.1661, 0.7262], ["Al", 0.6186, 0.1442, 0.7458], ["O", 0.3691, 0.8171, 0.7135], ["O", 0.8291, 0.1524, 0.9598], ["O", 0.8446, 0.6653, 0.9612], ["O", 0.0721, 0.9925, 0.6575], ["O", 0.6688, 0.8678, 0.9599], ["O", 0.1954, 0.2185, 0.712], ["Al", 0.8053, 0.1125, 0.7825], ["Al", 0.4922, 0.6393, 0.8498], ["O", 0.537, 0.7357, 0.7528], ["Ga", 0.646, 0.9184, 0.8831], ["O", 0.7833, 0.6092, 0.6571], ["O", 0.2121, 0.5551, 0.7046], ["O", 0.9601, 0.7832, 0.7996], ["O", 0.4742, 0.4603, 0.765], ["Al", 0.3026, 0.9139, 0.7338], ["O", 0.904, 0.5076, 0.8353], ["O", 0.6761, 0.5542, 0.8631], ["O", 0.548, 0.5487, 0.9601], ["O", 0.2059, 0.5875, 0.9108], ["O", 0.1544, 0.8718, 0.9618], ["O", 0.7959, 0.7491, 0.9136], ["O", 0.6327, 0.1326, 0.7062], ["O", 0.1566, 0.7975, 0.7546], ["O", 0.62, 0.4453, 0.9157], ["Al", 0.2714, 0.1071, 0.8197], ["O", 0.083, 0.379, 0.859], ["O", 0.0586, 0.5219, 0.96], ["O", 0.7055, 0.8274, 0.6557], ["O", 0.7835, 0.1456, 0.6626], ["O", 0.1988, 0.3482, 0.9591], ["O", 0.848, 0.4534, 0.7076], ["O", 0.1516, 0.6872, 0.8111], ["Al", 0.4995, 0.8203, 0.9471], ["Ga", 0.6076, 0.6182, 0.7408], ["Al", 0.6254, 0.1534, 0.669], ["Al", 0.3224, 0.1746, 0.6965], ["Al", 0.0335, 0.547, 0.9223], ["Ga", 0.9429, 0.3607, 0.8343], ["O", 0.7711, 0.9364, 0.7953], ["O", 0.6749, 0.3237, 0.6569], ["Al", 0.3397, 0.3575, 0.7343], ["Ga", 0.7133, 0.4479, 0.8365], ["O", 0.4222, 0.1962, 0.7963], ["O", 0.3649, 0.6689, 0.9635], ["Ga", 0.2263, 0.5099, 0.9457], ["O", 0.9742, 0.4891, 0.658], ["O", 0.4078, 0.4657, 0.8667], ["O", 0.6541, 0.1272, 0.7932], ["O", 0.9735, 0.7872, 0.7019], ["Al", 0.1156, 0.8222, 0.8882], ["Al", 0.3246, 0.7515, 0.8907], ["O", 0.3714, 0.1927, 0.6604], ["Al", 0.9557, 0.729, 0.7609], ["O", 0.4417, 0.2858, 0.7227], ["O", 0.8862, 0.0185, 0.7078], ["Ga", 0.7724, 0.2547, 0.9369]]}, "structure_after_r2scan": {"lattice_angstrom": [[9.567, 5.524, 0.0], [-9.567, 5.524, 0.0], [0.0, 0.0, 45.37]], "sites_fractional": [["Ga", 0.999, 0.4969, 0.6174], ["Ga", 0.1659, 0.8299, 0.6184], ["Ga", 0.0054, 0.9981, 0.6209], ["Ga", 0.164, 0.3353, 0.6196], ["Ga", 0.3376, 0.6682, 0.6166], ["Ga", 0.3299, 0.167, 0.622], ["Ga", 0.4971, 0.4989, 0.618], ["Ga", 0.6711, 0.8348, 0.6177], ["Ga", 0.4929, 0.9945, 0.6155], ["Ga", 0.6626, 0.3321, 0.6159], ["Ga", 0.8269, 0.6605, 0.6167], ["Ga", 0.8272, 0.1597, 0.6218], ["N", 0.167, 0.6637, 0.6042], ["N", 0.3278, 0.9998, 0.6043], ["N", 0.1678, 0.1711, 0.6055], ["N", 0.3312, 0.4989, 0.604], ["N", 0.5033, 0.8342, 0.6031], ["N", 0.4967, 0.3329, 0.6043], ["N", 0.6634, 0.6631, 0.6028], ["N", 0.8405, 0.0038, 0.6054], ["N", 0.6637, 0.1627, 0.6045], ["N", 0.8329, 0.497, 0.6033], ["N", 0.9971, 0.8263, 0.6048], ["N", 0.9933, 0.3268, 0.6056], ["Ga", 0.1666, 0.6665, 0.5611], ["Ga", 0.332, 0.0009, 0.5614], ["Ga", 0.1672, 0.1675, 0.5624], ["Ga", 0.3329, 0.4992, 0.5612], ["Ga", 0.501, 0.8334, 0.5606], ["Ga", 0.4986, 0.3331, 0.5615], ["Ga", 0.666, 0.666, 0.5607], ["Ga", 0.8355, 0.0016, 0.5622], ["Ga", 0.6673, 0.1661, 0.5613], ["Ga", 0.8336, 0.5001, 0.5607], ["Ga", 0.9996, 0.8329, 0.5616], ["Ga", 0.9988, 0.3313, 0.562], ["N", 0.0, 0.5, 0.5471], ["N", 0.1667, 0.8333, 0.5471], ["N", 0.0, 0.0, 0.5471], ["N", 0.1667, 0.3333, 0.5471], ["N", 0.3333, 0.6667, 0.5471], ["N", 0.3333, 0.1667, 0.5471], ["N", 0.5, 0.5, 0.5471], ["N", 0.6667, 0.8333, 0.5471], ["N", 0.5, 0.0, 0.5471], ["N", 0.6667, 0.3333, 0.5471], ["N", 0.8333, 0.6667, 0.5471], ["N", 0.8333, 0.1667, 0.5471], ["Ga", 0.0, 0.5, 0.5039], ["Ga", 0.1667, 0.8333, 0.5039], ["Ga", 0.0, 0.0, 0.5039], ["Ga", 0.1667, 0.3333, 0.5039], ["Ga", 0.3333, 0.6667, 0.5039], ["Ga", 0.3333, 0.1667, 0.5039], ["Ga", 0.5, 0.5, 0.5039], ["Ga", 0.6667, 0.8333, 0.5039], ["Ga", 0.5, 0.0, 0.5039], ["Ga", 0.6667, 0.3333, 0.5039], ["Ga", 0.8333, 0.6667, 0.5039], ["Ga", 0.8333, 0.1667, 0.5039], ["N", 0.1667, 0.6667, 0.4898], ["N", 0.3333, 1.0, 0.4898], ["N", 0.1667, 0.1667, 0.4898], ["N", 0.3333, 0.5, 0.4898], ["N", 0.5, 0.8333, 0.4898], ["N", 0.5, 0.3333, 0.4898], ["N", 0.6667, 0.6667, 0.4898], ["N", 0.8333, 1.0, 0.4898], ["N", 0.6667, 0.1667, 0.4898], ["N", 0.8333, 0.5, 0.4898], ["N", 0.0, 0.8333, 0.4898], ["N", 1.0, 0.3333, 0.4898], ["Ga", 0.1667, 0.6667, 0.4467], ["Ga", 0.3333, 1.0, 0.4467], ["Ga", 0.1667, 0.1667, 0.4467], ["Ga", 0.3333, 0.5, 0.4467], ["Ga", 0.5, 0.8333, 0.4467], ["Ga", 0.5, 0.3333, 0.4467], ["Ga", 0.6667, 0.6667, 0.4467], ["Ga", 0.8333, 1.0, 0.4467], ["Ga", 0.6667, 0.1667, 0.4467], ["Ga", 0.8333, 0.5, 0.4467], ["Ga", 0.0, 0.8333, 0.4467], ["Ga", 1.0, 0.3333, 0.4467], ["N", 0.0, 0.5, 0.4326], ["N", 0.1667, 0.8333, 0.4326], ["N", 0.0, 0.0, 0.4326], ["N", 0.1667, 0.3333, 0.4326], ["N", 0.3333, 0.6667, 0.4326], ["N", 0.3333, 0.1667, 0.4326], ["N", 0.5, 0.5, 0.4326], ["N", 0.6667, 0.8333, 0.4326], ["N", 0.5, 0.0, 0.4326], ["N", 0.6667, 0.3333, 0.4326], ["N", 0.8333, 0.6667, 0.4326], ["N", 0.8333, 0.1667, 0.4326], ["Ga", 0.0, 0.5, 0.3894], ["Ga", 0.1667, 0.8333, 0.3894], ["Ga", 0.0, 0.0, 0.3894], ["Ga", 0.1667, 0.3333, 0.3894], ["Ga", 0.3333, 0.6667, 0.3894], ["Ga", 0.3333, 0.1667, 0.3894], ["Ga", 0.5, 0.5, 0.3894], ["Ga", 0.6667, 0.8333, 0.3894], ["Ga", 0.5, 0.0, 0.3894], ["Ga", 0.6667, 0.3333, 0.3894], ["Ga", 0.8333, 0.6667, 0.3894], ["Ga", 0.8333, 0.1667, 0.3894], ["N", 0.1667, 0.6667, 0.3753], ["N", 0.3333, 1.0, 0.3753], ["N", 0.1667, 0.1667, 0.3753], ["N", 0.3333, 0.5, 0.3753], ["N", 0.5, 0.8333, 0.3753], ["N", 0.5, 0.3333, 0.3753], ["N", 0.6667, 0.6667, 0.3753], ["N", 0.8333, 1.0, 0.3753], ["N", 0.6667, 0.1667, 0.3753], ["N", 0.8333, 0.5, 0.3753], ["N", 0.0, 0.8333, 0.3753], ["N", 1.0, 0.3333, 0.3753], ["H", 0.3333, 1.0, 0.3529], ["H", 0.1667, 0.1667, 0.3529], ["H", 0.3333, 0.5, 0.3529], ["H", 0.5, 0.8333, 0.3529], ["H", 0.6667, 0.6667, 0.3529], ["H", 0.6667, 0.1667, 0.3529], ["H", 0.8333, 0.5, 0.3529], ["H", 0.0, 0.8333, 0.3529], ["H", 1.0, 0.3333, 0.3529], ["Ga", 0.0057, 0.5044, 0.9997], ["Ga", 0.1627, 0.8365, 0.0011], ["Ga", 0.9977, 0.9983, 0.9986], ["Ga", 0.1704, 0.3342, 0.9986], ["Ga", 0.3356, 0.6677, 0.0038], ["Ga", 0.3401, 0.1672, 0.9971], ["Ga", 0.5039, 0.5087, 0.9985], ["Ga", 0.6694, 0.8363, 0.0012], ["Ga", 0.4962, 0.9975, 0.001], ["Ga", 0.668, 0.3349, 0.0001], ["Ga", 0.8327, 0.6664, 0.0016], ["Ga", 0.834, 0.1691, 0.0012], ["N", 0.1687, 0.6721, 0.0146], ["N", 0.3331, 0.0018, 0.0145], ["N", 0.1695, 0.1644, 0.0112], ["N", 0.335, 0.4995, 0.0149], ["N", 0.5033, 0.8358, 0.0153], ["N", 0.5008, 0.3367, 0.0126], ["N", 0.6698, 0.672, 0.0152], ["N", 0.8361, 0.0037, 0.0143], ["N", 0.6644, 0.1654, 0.0138], ["N", 0.8366, 0.4997, 0.0139], ["N", 0.9972, 0.8349, 0.015], ["N", 0.0026, 0.3353, 0.0136], ["Ga", 0.1664, 0.6675, 0.0576], ["Ga", 0.3333, 0.0008, 0.0572], ["Ga", 0.1674, 0.1662, 0.0558], ["Ga", 0.3338, 0.499, 0.0574], ["Ga", 0.501, 0.8341, 0.058], ["Ga", 0.4995, 0.3337, 0.0562], ["Ga", 0.6667, 0.6671, 0.0576], ["Ga", 0.8341, 0.0003, 0.0573], ["Ga", 0.6662, 0.1664, 0.0572], ["Ga", 0.834, 0.4998, 0.0571], ["Ga", 0.9994, 0.8339, 0.0575], ["Ga", 0.001, 0.334, 0.0569], ["N", 0.0, 0.5, 0.0714], ["N", 0.1667, 0.8333, 0.0714], ["N", 0.0, 0.0, 0.0714], ["N", 0.1667, 0.3333, 0.0714], ["N", 0.3333, 0.6667, 0.0714], ["N", 0.3333, 0.1667, 0.0714], ["N", 0.5, 0.5, 0.0714], ["N", 0.6667, 0.8333, 0.0714], ["N", 0.5, 0.0, 0.0714], ["N", 0.6667, 0.3333, 0.0714], ["N", 0.8333, 0.6667, 0.0714], ["N", 0.8333, 0.1667, 0.0714], ["Ga", 0.0, 0.5, 0.1145], ["Ga", 0.1667, 0.8333, 0.1145], ["Ga", 0.0, 0.0, 0.1145], ["Ga", 0.1667, 0.3333, 0.1145], ["Ga", 0.3333, 0.6667, 0.1145], ["Ga", 0.3333, 0.1667, 0.1145], ["Ga", 0.5, 0.5, 0.1145], ["Ga", 0.6667, 0.8333, 0.1145], ["Ga", 0.5, 0.0, 0.1145], ["Ga", 0.6667, 0.3333, 0.1145], ["Ga", 0.8333, 0.6667, 0.1145], ["Ga", 0.8333, 0.1667, 0.1145], ["N", 0.1667, 0.6667, 0.1286], ["N", 0.3333, 1.0, 0.1286], ["N", 0.1667, 0.1667, 0.1286], ["N", 0.3333, 0.5, 0.1286], ["N", 0.5, 0.8333, 0.1286], ["N", 0.5, 0.3333, 0.1286], ["N", 0.6667, 0.6667, 0.1286], ["N", 0.8333, 1.0, 0.1286], ["N", 0.6667, 0.1667, 0.1286], ["N", 0.8333, 0.5, 0.1286], ["N", 0.0, 0.8333, 0.1286], ["N", 1.0, 0.3333, 0.1286], ["Ga", 0.1667, 0.6667, 0.1717], ["Ga", 0.3333, 1.0, 0.1717], ["Ga", 0.1667, 0.1667, 0.1717], ["Ga", 0.3333, 0.5, 0.1717], ["Ga", 0.5, 0.8333, 0.1717], ["Ga", 0.5, 0.3333, 0.1717], ["Ga", 0.6667, 0.6667, 0.1717], ["Ga", 0.8333, 1.0, 0.1717], ["Ga", 0.6667, 0.1667, 0.1717], ["Ga", 0.8333, 0.5, 0.1717], ["Ga", 0.0, 0.8333, 0.1717], ["Ga", 1.0, 0.3333, 0.1717], ["N", 0.0, 0.5, 0.1858], ["N", 0.1667, 0.8333, 0.1858], ["N", 0.0, 0.0, 0.1858], ["N", 0.1667, 0.3333, 0.1858], ["N", 0.3333, 0.6667, 0.1858], ["N", 0.3333, 0.1667, 0.1858], ["N", 0.5, 0.5, 0.1858], ["N", 0.6667, 0.8333, 0.1858], ["N", 0.5, 0.0, 0.1858], ["N", 0.6667, 0.3333, 0.1858], ["N", 0.8333, 0.6667, 0.1858], ["N", 0.8333, 0.1667, 0.1858], ["Ga", 0.0, 0.5, 0.229], ["Ga", 0.1667, 0.8333, 0.229], ["Ga", 0.0, 0.0, 0.229], ["Ga", 0.1667, 0.3333, 0.229], ["Ga", 0.3333, 0.6667, 0.229], ["Ga", 0.3333, 0.1667, 0.229], ["Ga", 0.5, 0.5, 0.229], ["Ga", 0.6667, 0.8333, 0.229], ["Ga", 0.5, 0.0, 0.229], ["Ga", 0.6667, 0.3333, 0.229], ["Ga", 0.8333, 0.6667, 0.229], ["Ga", 0.8333, 0.1667, 0.229], ["N", 0.1667, 0.6667, 0.2431], ["N", 0.3333, 1.0, 0.2431], ["N", 0.1667, 0.1667, 0.2431], ["N", 0.3333, 0.5, 0.2431], ["N", 0.5, 0.8333, 0.2431], ["N", 0.5, 0.3333, 0.2431], ["N", 0.6667, 0.6667, 0.2431], ["N", 0.8333, 1.0, 0.2431], ["N", 0.6667, 0.1667, 0.2431], ["N", 0.8333, 0.5, 0.2431], ["N", 0.0, 0.8333, 0.2431], ["N", 1.0, 0.3333, 0.2431], ["H", 0.3333, 1.0, 0.2656], ["H", 0.1667, 0.1667, 0.2656], ["H", 0.3333, 0.5, 0.2656], ["H", 0.5, 0.8333, 0.2656], ["H", 0.6667, 0.6667, 0.2656], ["H", 0.6667, 0.1667, 0.2656], ["H", 0.8333, 0.5, 0.2656], ["H", 0.0, 0.8333, 0.2656], ["H", 1.0, 0.3333, 0.2656], ["O", 0.8123, 0.2397, 0.8632], ["O", 0.6726, 0.3255, 0.9595], ["O", 0.436, 0.0269, 0.7564], ["O", 0.0004, 0.6909, 0.9143], ["O", 0.2667, 0.6035, 0.7667], ["O", 0.9283, 0.8717, 0.7522], ["O", 0.2839, 0.8829, 0.9092], ["Al", 0.1093, 0.8956, 0.6799], ["Al", 0.8675, 0.8547, 0.7151], ["O", 0.2435, 0.1845, 0.8538], ["Al", 0.5199, 0.2743, 0.9313], ["O", 0.9223, 0.3662, 0.9139], ["Al", 0.6858, 0.6025, 0.9378], ["O", 0.4775, 0.6349, 0.811], ["O", 0.9632, 0.275, 0.7107], ["O", 0.7512, 0.1052, 0.7455], ["Al", 0.2053, 0.148, 0.893], ["O", 0.6534, 0.3175, 0.7557], ["O", 0.4107, 0.5346, 0.7167], ["Al", 0.5423, 0.353, 0.7788], ["Al", 0.4619, 0.0421, 0.7966], ["Al", 0.3047, 0.8055, 0.8308], ["Al", 0.8011, 0.4694, 0.7435], ["Al", 0.3522, 0.6578, 0.7312], ["O", 0.4955, 0.5333, 0.659], ["Ga", 0.3367, 0.5289, 0.6769], ["O", 0.1755, 0.7661, 0.8619], ["Ga", 0.0502, 0.4254, 0.6864], ["O", 0.215, 0.3482, 0.7623], ["O", 0.6561, 0.4736, 0.803], ["O", 0.4825, 0.9903, 0.6572], ["O", 0.4441, 0.8675, 0.8035], ["O", 0.2528, 0.9957, 0.7056], ["O", 0.1927, 0.8182, 0.6596], ["Al", 0.34, 0.4984, 0.7872], ["Al", 0.6329, 0.1813, 0.8729], ["Al", 0.3134, 0.968, 0.9432], ["Al", 0.2176, 0.3435, 0.8554], ["Al", 0.5154, 0.4034, 0.8812], ["O", 0.9548, 0.5583, 0.7656], ["O", 0.1055, 0.9729, 0.9061], ["O", 0.4511, 0.9482, 0.9607], ["Ga", 0.5681, 0.8118, 0.7913], ["O", 0.3117, 0.9756, 0.8231], ["O", 0.1077, 0.2353, 0.8923], ["Al", 0.0125, 0.7071, 0.831], ["Al", 0.8189, 0.0041, 0.9422], ["O", 0.6094, 0.1895, 0.9123], ["Al", 0.1357, 0.6471, 0.7735], ["O", 0.5838, 0.3018, 0.8601], ["O", 0.4848, 0.8062, 0.9092], ["O", 0.1715, 0.3895, 0.6593], ["O", 0.9451, 0.2604, 0.8031], ["Al", 0.6655, 0.6694, 0.6706], ["Al", 0.9584, 0.2605, 0.8871], ["Al", 0.8149, 0.4801, 0.6726], ["O", 0.9487, 0.9713, 0.9577], ["O", 0.3708, 0.7172, 0.8564], ["O", 0.8014, 0.0497, 0.9054], ["O", 0.1049, 0.0837, 0.8039], ["Ga", 0.9743, 0.8268, 0.9385], ["O", 0.3816, 0.1476, 0.9565], ["O", 0.6536, 0.7852, 0.8636], ["O", 0.9748, 0.1204, 0.7649], ["Al", 0.7805, 0.7322, 0.875], ["O", 0.6927, 0.7173, 0.7077], ["Al", 0.9414, 0.9478, 0.787], ["O", 0.5521, 0.0059, 0.8644], ["O", 0.763, 0.6052, 0.7504], ["O", 0.9512, 0.7785, 0.8617], ["Al", 0.7924, 0.1199, 0.7051], ["O", 0.3642, 0.6949, 0.6574], ["Al", 0.35, 0.8312, 0.6744], ["O", 0.385, 0.2486, 0.9036], ["O", 0.2343, 0.3753, 0.8159], ["Al", 0.1003, 0.2431, 0.7912], ["Al", 0.0262, 0.1682, 0.7268], ["Al", 0.6148, 0.1453, 0.7465], ["O", 0.3632, 0.818, 0.7138], ["O", 0.823, 0.1542, 0.9598], ["O", 0.838, 0.6681, 0.9613], ["O", 0.076, 0.9979, 0.6566], ["O", 0.6614, 0.8698, 0.9598], ["O", 0.1913, 0.22, 0.7121], ["Al", 0.8005, 0.1127, 0.7827], ["Al", 0.4814, 0.6437, 0.8502], ["O", 0.532, 0.738, 0.7532], ["Ga", 0.6354, 0.9243, 0.8833], ["O", 0.7786, 0.607, 0.6569], ["O", 0.2085, 0.5565, 0.7045], ["O", 0.959, 0.7861, 0.8014], ["O", 0.4689, 0.4619, 0.7656], ["Al", 0.2961, 0.9145, 0.734], ["O", 0.9001, 0.514, 0.8369], ["O", 0.6664, 0.5607, 0.8635], ["O", 0.5414, 0.5517, 0.9603], ["O", 0.1949, 0.5912, 0.9107], ["O", 0.1495, 0.875, 0.9616], ["O", 0.7859, 0.7543, 0.9141], ["O", 0.6292, 0.1336, 0.7067], ["O", 0.1505, 0.7964, 0.7548], ["O", 0.6142, 0.4499, 0.9159], ["Al", 0.2664, 0.1107, 0.8203], ["O", 0.0761, 0.3839, 0.8588], ["O", 0.0512, 0.525, 0.96], ["O", 0.7043, 0.8265, 0.6557], ["O", 0.7794, 0.1439, 0.6627], ["O", 0.1885, 0.35, 0.9587], ["O", 0.8427, 0.4552, 0.7081], ["O", 0.1467, 0.6857, 0.811], ["Al", 0.4918, 0.8212, 0.947], ["Ga", 0.6029, 0.6201, 0.7415], ["Al", 0.6224, 0.1532, 0.6695], ["Al", 0.3191, 0.1772, 0.6966], ["Al", 0.0228, 0.5503, 0.9226], ["Ga", 0.9359, 0.3652, 0.8339], ["O", 0.7658, 0.937, 0.7956], ["O", 0.6741, 0.3232, 0.6569], ["Al", 0.3357, 0.359, 0.7346], ["Ga", 0.71, 0.4572, 0.8376], ["O", 0.4169, 0.1987, 0.7967], ["O", 0.3572, 0.6695, 0.9631], ["Ga", 0.2164, 0.512, 0.9452], ["O", 0.9708, 0.4885, 0.6581], ["O", 0.3984, 0.4707, 0.8673], ["O", 0.6477, 0.127, 0.7926], ["O", 0.9677, 0.7905, 0.7005], ["Al", 0.1035, 0.8272, 0.8882], ["Al", 0.3135, 0.754, 0.8907], ["O", 0.3704, 0.1965, 0.6604], ["Al", 0.9488, 0.7272, 0.7633], ["O", 0.4385, 0.2899, 0.7225], ["O", 0.8834, 0.0193, 0.7085], ["Ga", 0.7639, 0.2543, 0.9367]]}, "definitions": "The barrier for holes is the channel's valence edge less the insulator's, and that for electrons is the insulator's conduction edge less the channel's. By our own rule, the glass's valence edge passes over one filled level for every 20 anions, which in oxides usually puts it 0.2 to 0.7 eV under the highest, and with nitrogen can put it further. Its conduction edge passes over up to as many empty levels that are spread over fewer than ten atoms.", "run_times": ["r²SCAN and HSE06 on the channel's crystal (4 atoms): 11 s on 16 vCPUs (Intel Xeon).", "melt, quench and vibrations of the glass with PET-MAD, 6 runs (125 atoms): 2,874 to 4,564 s each on 4 vCPUs (AMD EPYC).", "r²SCAN relaxation of the glass in the DFT code, 6 runs (125 atoms): 117 to 201 s each on 16 vCPUs (AMD EPYC).", "levels of the glass in the DFT code, once with HSE06 and twice with dielectric-dependent PBE0, 6 runs (125 atoms): 174 to 413 s each on 16 vCPUs (AMD EPYC, Intel Xeon).", "melt and quench of the insulator on the channel with PET-MAD, 10 runs (302 atoms): 736 to 3,460 s each on 16 vCPUs (AMD EPYC, Intel Xeon).", "r²SCAN relaxation of the stack in the DFT code, 10 runs (392 atoms): 294 to 611 s each on 16 vCPUs (AMD EPYC, Intel Xeon)."]}